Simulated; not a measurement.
{"material": "amorphous SiO₂/largely crystalline HfO₂ with an oxide layer of 75% La and 25% Rb", "family": "dipole layers between amorphous silica and largely crystalline hafnia", "design": {"dopant": "Rb", "codopant": "La", "share": 75}, "added_cations_1e14_per_cm2": {"La": 5.44, "Rb": 1.81}, "method": "Learned potentials made this structure. NEP89 quenched the two films, and PET-MAD relaxed them, and then, with every mass set to 25 u, melted the middle of the stack at 5000 K, held it at 3200 K for 4.5 ps, cooled it to 1400 K in 9 ps and then to 100 K, and relaxed it. r²SCAN at 500 eV (PAW, Γ point, dipole correction) then relaxed it for up to 12 steps, towards 0.12 eV/Å. Atoms tagged 0 stayed where the potentials put them, and those tagged 2 moved as one body. The undoped stacks' and crystalline oxides' values were calculated beforehand in the DFT code, with the same PAW files. A threshold shift is the vacuum step of a blank, which is the same stack with a layer of HfO₂, less this stack's.", "check_against_measurements": "This method missed its check: for six elements, differences between mean shifts were 0.32 V off, where 0.25 was allowed and predicting no change gives 0.44. That supports a large change's direction, and not its size. The other quantities are unchecked. No measured shift was compared for Rb.", "limits": "There is no silicon channel, gate metal or fixed charge, and the layer was put at the interface by hand. The potentials have no explicit long-range electrostatics. PET-MAD's energies favour large dipoles more than r²SCAN's do, so it probably exaggerates differences between layers. The slab's free faces can set its gap. The melt's height is fixed by an assumed volume for each oxide, which the added thickness mostly repeats.", "note": "This is one small glass. Its step scatters from glass to glass by 0.6 to 1.2 V, depending on the layer, so only the mean of many is a prediction. A state's shares are as the DFT code divides it among the atoms, and another division would give other shares.", "zero_of_the_shifts": "The blank only adds HfO₂ to HfO₂, which should shift nothing, yet its vacuum step lies 0.26 ± 0.05 V from that of the stack with no layer, for an unknown cause. So the zero of these shifts is unsure by about that much, and those from the blank were mostly more negative than the measured ones.", "threshold_shift_of_all_cells_V": {"mean": -1.153, "standard_error": 0.085, "cells": 126, "mean_from_the_stack_with_no_layer": -0.885}, "r2SCAN": {"vacuum_step_hafnia_less_silica_eV": -0.651, "slab_gap_eV": 4.287, "highest_filled_state_shares": {"O": 0.95, "Si": 0.0, "Hf": 0.05, "Rb": 0.0, "La": 0.01}, "lowest_empty_state_shares": {"O": 0.41, "Si": 0.0, "Hf": 0.52, "Rb": 0.0, "La": 0.07}, "threshold_shift_V": -1.293, "largest_force_left_eV_per_angstrom": 0.106, "dopants": {"La": {"effective_coordination_number": 5.35, "oxygen_bond_angstrom": 2.414, "share_of_its_oxygens_on_Si": 0.43, "share_of_its_oxygens_on_Hf": 0.64}, "Rb": {"effective_coordination_number": 6.93, "oxygen_bond_angstrom": 2.947, "share_of_its_oxygens_on_Si": 0.75, "share_of_its_oxygens_on_Hf": 0.25}}, "Si_O_Si_bridges": 41, "oxygens_on_one_Si": 14, "O_O_bonds": 0}, "structure_from_the_learned_potentials": {"cell_angstrom": [10.5, 10.5, 30.0], "elements": "O O O O O Si Si O Si Si Si Si O O O O O O Si O O O Si O Si Si O Si Si O O O O O O Si O O O O Si O O O O Si Si Si O O O Si Si Si O O O O O O O Si O O O Si O O Si Si O O Hf Hf O Hf Hf O Hf O O O O O Hf O O O O Hf O O Hf Hf Hf Hf Hf O Hf O O Hf Hf O O O O O O O O Hf O O Hf O Hf O O O O O Hf O O Hf O O O O O Hf O O O O Hf O Hf O O O Hf O Rb La La O Rb La O O O O La O O O O La O La", "tags": "111000101010110100111100010011000101110011101011010100111101110001110000212121122211121111122121111122212111222222222221211111122122211121121222111111111111111111", "positions_angstrom": [[7.775, 0.685, 10.343], [1.192, 7.889, 9.929], [2.272, 7.901, 15.892], [3.056, 2.138, 5.559], [9.836, 2.84, 7.852], [6.588, 8.017, 8.809], [8.271, 3.93, 15.11], [6.633, 6.939, 7.605], [2.746, 8.221, 9.596], [5.746, 5.693, 7.117], [5.802, 3.214, 11.664], [9.728, 3.36, 6.298], [9.189, 9.151, 10.718], [2.617, 1.66, 14.091], [7.892, 8.933, 8.654], [2.442, 2.496, 11.571], [4.562, 0.267, 6.727], [6.863, 2.815, 7.792], [8.406, 7.724, 10.977], [0.443, 1.329, 12.683], [7.073, 2.316, 12.123], [6.838, 7.564, 10.381], [1.737, 2.535, 6.393], [1.404, 1.349, 7.469], [3.181, 6.99, 6.972], [0.364, 6.494, 10.128], [0.522, 5.616, 8.801], [4.098, 9.515, 7.593], [1.402, 8.371, 14.628], [2.174, 10.325, 11.546], [2.936, 9.624, 8.745], [5.341, 8.984, 8.482], [10.031, 4.957, 6.423], [2.028, 8.073, 13.133], [1.696, 6.51, 6.571], [1.418, 1.26, 11.379], [3.569, 8.267, 11.006], [0.724, 5.662, 11.432], [3.284, 7.019, 8.607], [5.412, 4.876, 8.478], [5.624, 9.693, 13.672], [0.574, 1.532, 9.998], [4.649, 2.949, 12.788], [1.871, 3.975, 7.161], [6.055, 10.391, 12.25], [6.883, 3.196, 6.197], [1.062, 1.085, 14.183], [3.05, 2.905, 13.056], [3.531, 8.483, 6.47], [2.474, 4.26, 13.658], [0.426, 2.668, 5.437], [2.977, 9.097, 12.281], [5.512, 3.273, 8.592], [0.095, 1.511, 8.425], [9.247, 6.666, 10.093], [8.777, 4.385, 13.618], [5.052, 1.535, 17.07], [0.031, 7.516, 14.635], [6.562, 4.777, 6.068], [8.486, 7.33, 12.527], [1.104, 9.993, 14.632], [8.615, 10.086, 9.497], [9.449, 0.382, 8.327], [4.343, 6.039, 6.392], [8.344, 2.953, 5.59], [7.422, 0.735, 11.975], [5.435, 2.786, 10.121], [6.25, 4.737, 11.656], [0.892, 5.282, 7.263], [4.426, 1.811, 6.35], [4.299, 2.592, 7.773], [5.72, 2.302, 5.502], [7.244, 1.888, 24.133], [0.265, 0.817, 20.515], [1.992, 0.744, 24.552], [9.975, 2.106, 17.16], [3.744, 1.894, 24.132], [7.96, 2.362, 17.914], [3.713, 9.155, 20.241], [1.989, 5.998, 24.56], [0.241, 3.147, 22.554], [8.992, 8.437, 24.502], [7.173, 5.075, 18.869], [2.532, 7.414, 20.096], [4.237, 2.384, 20.516], [5.496, 0.744, 24.556], [4.007, 9.593, 13.424], [7.268, 10.235, 18.532], [10.43, 0.522, 18.557], [6.908, 1.11, 16.609], [0.353, 8.282, 18.434], [0.239, 5.673, 22.746], [3.739, 7.148, 24.13], [8.024, 3.327, 19.762], [8.992, 9.805, 23.023], [7.27, 0.311, 20.412], [1.429, 3.817, 19.131], [3.339, 9.052, 18.266], [2.183, 7.401, 17.87], [8.873, 1.734, 20.685], [8.989, 5.996, 24.563], [0.241, 1.89, 24.133], [5.493, 9.809, 23.027], [5.559, 9.868, 20.964], [5.491, 6.0, 24.56], [1.846, 9.891, 20.929], [8.509, 0.2, 12.992], [3.792, 0.712, 19.617], [7.244, 0.422, 22.735], [5.491, 3.186, 24.507], [8.992, 3.182, 24.515], [1.991, 9.811, 23.024], [1.988, 8.439, 24.496], [0.241, 8.399, 22.543], [7.242, 7.145, 24.132], [0.241, 0.426, 22.738], [8.991, 4.555, 23.041], [7.251, 3.145, 22.554], [5.488, 8.44, 24.502], [8.762, 4.941, 20.923], [3.742, 8.4, 22.544], [7.442, 2.56, 15.297], [3.83, 5.744, 20.098], [9.936, 3.468, 18.888], [1.518, 2.574, 17.533], [9.094, 9.312, 18.141], [8.885, 0.202, 16.51], [7.246, 8.394, 22.546], [3.74, 5.672, 22.747], [6.213, 10.45, 14.991], [3.745, 0.426, 22.74], [5.492, 4.56, 23.038], [1.993, 3.185, 24.508], [2.003, 4.944, 20.871], [8.426, 7.424, 19.495], [5.452, 4.684, 20.95], [0.24, 7.147, 24.13], [0.876, 5.73, 18.395], [7.047, 6.308, 20.449], [8.99, 0.739, 24.554], [3.626, 3.68, 19.22], [7.243, 5.672, 22.746], [1.989, 4.558, 23.036], [3.743, 3.148, 22.55], [4.937, 4.272, 16.671], [0.468, 5.348, 13.596], [6.751, 6.035, 13.376], [8.545, 8.052, 16.72], [8.92, 3.773, 10.551], [8.946, 5.927, 17.488], [5.247, 7.252, 20.253], [9.089, 9.779, 20.815], [6.244, 2.105, 20.182], [0.226, 1.806, 15.296], [8.616, 9.098, 14.558], [6.272, 8.222, 13.85], [7.36, 5.234, 15.569], [1.66, 2.201, 20.389], [3.624, 6.06, 18.152], [0.201, 7.031, 20.528], [9.564, 3.992, 16.13], [3.068, 0.749, 17.391]]}, "structure_after_r2SCAN": {"cell_angstrom": [10.5, 10.5, 30.0], "elements": "O O O O O Si Si O Si Si Si Si O O O O O O Si O O O Si O Si Si O Si Si O O O O O O Si O O O O Si O O O O Si Si Si O O O Si Si Si O O O O O O O Si O O O Si O O Si Si O O Hf Hf O Hf Hf O Hf O O O O O Hf O O O O Hf O O Hf Hf Hf Hf Hf O Hf O O Hf Hf O O O O O O O O Hf O O Hf O Hf O O O O O Hf O O Hf O O O O O Hf O O O O Hf O Hf O O O Hf O Rb La La O Rb La O O O O La O O O O La O La", "tags": "111000101010110100111100010011000101110011101011010100111101110001110000212121122211121111122121111122212111222222222221211111122122211121121222111111111111111111", "positions_angstrom": [[7.598, 0.754, 10.195], [1.156, 7.919, 9.858], [2.109, 8.456, 15.719], [3.056, 2.138, 5.559], [9.836, 2.84, 7.852], [6.588, 8.017, 8.809], [8.035, 4.431, 14.809], [6.633, 6.939, 7.605], [2.713, 8.23, 9.58], [5.746, 5.693, 7.117], [5.606, 3.348, 11.638], [9.728, 3.36, 6.298], [9.201, 9.314, 10.677], [2.394, 1.764, 14.056], [7.892, 8.933, 8.654], [2.353, 2.653, 11.556], [4.562, 0.267, 6.727], [6.863, 2.815, 7.792], [8.449, 7.886, 10.956], [0.253, 1.622, 12.575], [6.974, 2.545, 11.986], [6.849, 7.628, 10.402], [1.737, 2.535, 6.393], [1.404, 1.349, 7.469], [3.181, 6.99, 6.972], [0.358, 6.522, 10.118], [0.522, 5.616, 8.801], [4.098, 9.515, 7.593], [1.092, 8.676, 14.525], [1.991, 10.481, 11.463], [2.936, 9.624, 8.745], [5.341, 8.984, 8.482], [10.031, 4.957, 6.423], [1.731, 8.321, 13.052], [1.696, 6.51, 6.571], [1.31, 1.446, 11.351], [3.44, 8.359, 11.037], [0.71, 5.731, 11.44], [3.284, 7.019, 8.607], [5.412, 4.876, 8.478], [5.394, 10.052, 13.56], [0.504, 1.68, 9.969], [4.521, 2.984, 12.809], [1.871, 3.975, 7.161], [5.803, 10.706, 12.108], [6.883, 3.196, 6.197], [0.78, 1.346, 14.091], [2.919, 3.031, 13.062], [3.531, 8.483, 6.47], [2.347, 4.373, 13.696], [0.426, 2.668, 5.437], [2.771, 9.27, 12.222], [5.512, 3.273, 8.592], [0.095, 1.511, 8.425], [9.25, 6.776, 10.103], [8.567, 4.775, 13.31], [4.744, 2.298, 16.74], [-0.196, 7.721, 14.711], [6.562, 4.777, 6.068], [8.446, 7.612, 12.521], [0.594, 10.248, 14.448], [8.54, 10.164, 9.458], [9.449, 0.382, 8.327], [4.343, 6.039, 6.392], [8.344, 2.953, 5.59], [7.221, 0.95, 11.81], [5.303, 2.815, 10.109], [5.861, 4.908, 11.579], [0.892, 5.282, 7.263], [4.426, 1.811, 6.35], [4.299, 2.592, 7.773], [5.72, 2.302, 5.502], [6.778, 2.702, 23.894], [-0.18, 1.644, 20.322], [1.525, 1.558, 24.313], [9.609, 2.725, 16.946], [3.278, 2.708, 23.894], [7.599, 3.045, 17.638], [3.243, 10.042, 20.003], [1.522, 6.812, 24.321], [-0.225, 3.961, 22.315], [8.525, 9.251, 24.263], [6.778, 5.829, 18.58], [2.136, 8.242, 19.883], [3.835, 3.219, 20.288], [5.03, 1.558, 24.317], [3.792, 9.809, 13.342], [6.833, 10.977, 18.308], [10.018, 1.266, 18.387], [6.572, 1.685, 16.375], [-0.017, 9.048, 18.21], [-0.227, 6.487, 22.507], [3.273, 7.962, 23.891], [7.612, 4.085, 19.454], [8.526, 10.619, 22.785], [6.817, 1.114, 20.17], [1.014, 4.591, 18.893], [2.916, 9.889, 18.033], [1.825, 8.179, 17.695], [8.424, 2.536, 20.453], [8.523, 6.81, 24.324], [-0.226, 2.704, 23.894], [5.027, 10.623, 22.788], [5.09, 10.713, 20.722], [5.025, 6.814, 24.321], [1.391, 10.724, 20.694], [8.331, 0.428, 12.792], [3.34, 1.573, 19.367], [6.778, 1.236, 22.496], [5.025, 4.0, 24.268], [8.526, 3.996, 24.277], [1.524, 10.625, 22.785], [1.522, 9.253, 24.257], [-0.226, 9.213, 22.304], [6.776, 7.959, 23.893], [-0.226, 1.24, 22.499], [8.525, 5.369, 22.802], [6.785, 3.959, 22.315], [5.021, 9.254, 24.263], [8.308, 5.689, 20.682], [3.276, 9.214, 22.305], [7.275, 3.036, 15.028], [3.417, 6.564, 19.911], [9.508, 4.277, 18.592], [1.117, 3.327, 17.325], [8.688, 9.991, 18.026], [8.544, 0.782, 16.341], [6.78, 9.208, 22.307], [3.274, 6.486, 22.508], [5.918, 10.902, 14.836], [3.279, 1.24, 22.501], [5.025, 5.374, 22.799], [1.527, 3.999, 24.269], [1.531, 5.772, 20.635], [8.077, 8.168, 19.315], [5.004, 5.431, 20.712], [-0.227, 7.961, 23.891], [0.5, 6.494, 18.132], [6.655, 7.054, 20.178], [8.524, 1.553, 24.315], [3.181, 4.482, 18.999], [6.777, 6.486, 22.507], [1.522, 5.372, 22.798], [3.277, 3.962, 22.312], [4.693, 5.084, 16.54], [0.318, 5.534, 13.638], [6.495, 6.454, 13.044], [8.135, 8.664, 16.636], [8.874, 3.886, 10.529], [8.675, 6.546, 17.206], [4.879, 8.006, 20.047], [8.622, 10.577, 20.559], [5.822, 2.908, 19.881], [0.057, 2.174, 15.204], [8.388, 9.484, 14.484], [6.124, 8.623, 13.738], [7.117, 5.731, 15.235], [1.189, 3.03, 20.189], [3.267, 6.858, 17.975], [-0.188, 7.774, 20.313], [9.37, 4.567, 15.778], [2.726, 1.572, 17.072]]}, "run_times": ["melt and quench of 2 cells with the learned potential PET-MAD, 64 runs (162 atoms): 1,971 to 5,144 s each on 4 vCPUs (AMD EPYC, Intel Xeon).", "r²SCAN relaxation, 126 runs (162 atoms): 99 to 1,410 s each on 16 vCPUs (AMD EPYC, Intel Xeon).", "HSE06 single point, 4 runs (162 atoms): 381 to 1,614 s each on 16 vCPUs (AMD EPYC, Intel Xeon)."]}